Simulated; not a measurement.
{"formula": "NaRhBi", "space_group": "P4/nmm", "property": "Bader charges", "method": {"name": "r²SCAN, with Bader's analysis of the density", "program": "our DFT code", "known_error": "In our tests on over 100 crystals, our DFT code's and VASP's mean charges of an element differed by 0.01 e in the median, and by about 0.3 e at most, in perchlorates, where our DFT code's match a calculation with all the electrons."}, "notes": ["A Bader charge is not an oxidation state: in a salt it's usually smaller, and in an alloy it also counts how the atoms share the space.", "Our own script averages the atoms' charges, and gives any maximum of the density on a bond between two like atoms of a non-metal or metalloid to those atoms.", "Electrons between the atoms, as in an electride, count as an atom's unless the density has a maximum there.", "The values leave out spin–orbit coupling."], "structure": {"origin_choice": 2, "cell": {"a": 4.347, "c": 7.344}, "sites": [["Na", "2c", 0.25, 0.25, 0.3206], ["Rh", "2a", 0.75, 0.25, 0], ["Bi", "2c", 0.25, 0.25, 0.7791]], "relaxed_in": "r²SCAN", "starting_structure": "a calculated one from the Alexandria database"}, "values": {"mean_charges_e": {"Na": 0.8, "Rh": -0.52, "Bi": -0.28}, "mean_basin_volumes_Å3": {"Na": 9.8, "Rh": 21.3, "Bi": 38.2}}, "ground_state": {"method": "r²SCAN", "program": "our DFT code", "energy_above_hull_meV_per_atom": 25, "magnetic_order": "none"}, "run_times": {"this_property": ["Our DFT code, r²SCAN single point with Bader charges (6 atoms, 640 k-points): 25 s on 4 vCPUs (Intel Xeon)."]}}